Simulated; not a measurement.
{"formula": "MnGeOSe", "space_group": "P4/nmm", "property": "Bader charges", "method": {"name": "r²SCAN+rVV10, with Bader's analysis of the density", "program": "our DFT code", "known_error": "In our tests on over 100 crystals, our DFT code's and VASP's mean charges of an element differed by 0.01 e in the median, and by about 0.3 e at most, in perchlorates, where our DFT code's match a calculation with all the electrons."}, "notes": ["A Bader charge is not an oxidation state: in a salt it's usually smaller, and in an alloy it also counts how the atoms share the space.", "Our own script averages the atoms' charges, and gives any maximum of the density on a bond between two like atoms of a non-metal or metalloid to those atoms.", "The remaining notes are on the crystal's structure and ground state.", "Without a U, the gap in r²SCAN+rVV10 of a compound with moments on an open d shell can be several times too narrow.", "r²SCAN+rVV10 can choose the wrong magnetic order, or give one to a crystal that really has none."], "caution": "The crystal's structure or ground state is in some doubt; see the notes after the results.", "values": {"mean_charges_e": {"Mn": 1.25, "Ge": 1.06, "O": -1.26, "Se": -1.05}, "mean_basin_volumes_Å3": {"Mn": 12.1, "Ge": 22.4, "O": 20.4, "Se": 29.3}}, "structure": {"origin_choice": 2, "cell": {"a": 5.068, "c": 6.563}, "sites": [["Mn", "2c", 0.25, 0.25, 0.1238], ["Ge", "2c", 0.25, 0.25, 0.6788], ["O", "2c", 0.25, 0.25, 0.4208], ["Se", "2a", 0.75, 0.25, 0]], "relaxed_in": "r²SCAN+rVV10", "starting_structure": "a calculated one from the Open Quantum Materials Database"}, "ground_state": {"method": "r²SCAN+rVV10", "program": "our DFT code", "energy_above_hull_meV_per_atom": 444, "magnetic_order": "antiferromagnetic"}, "notes_on_the_results": {"notes": ["The remaining notes are on the crystal's structure and ground state.", "Another structure of this formula, one from OQMD in space group Pca2_1, lies 267 meV per atom below the crystal.", "In its magnetic order, a distortion strains the crystal by up to 0.2%, which is averaged out in the structure that is given."]}, "run_times": {"this_property": ["Our DFT code, r²SCAN+rVV10 single point with Bader charges (16 atoms, 108 k-points, spin-polarised): 29 s on 16 vCPUs (AMD EPYC)."]}}